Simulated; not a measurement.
{"film": "NbSi2", "face": "NbSi₂(10-12)", "precursor": "NbI5", "co_reactants": ["SiH4"], "about": "A calculated cycle of thermal atomic layer deposition (ALD), in growth on one face of the film itself, so it says nothing of nucleation on another material. Its values are calculated, and use a measurement only where they say so. The precursor and the process may never have been tried, and volatility wasn't calculated. * marks an adsorbed species, (g) a gas and (s) a solid. Formulas show which atoms are joined, and no multiple bonds.", "caveat": "In rev-vdW-DF2's tests of this slab with Cl, CO and an adatom, a finer k-mesh than the energies' moved an energy of adsorption by up to 0.006 eV (0.5%), a wider cell (where the site was the same) by 0.01 eV (1.0%), and more held layers by 0.03 eV (2.5%), where the percentages are of those energies' mean size.", "series": ["Thermal ALD on NbSi₂(10-12) with SiH4, in which the metal's precursor changes", "Thermal ALD on NbSi₂(10-12) from NbI5, in which the co-reactant changes", "Thermal ALD from NbI5 and SiH4, in which the film or its face changes"], "conditions": "NbI5 at 10 Pa for 2 s, then SiH4 at 100 Pa for 10 s, each followed by 5 s in vacuum.", "method": {"slab": "The slab was cut from the crystal at rev-vdW-DF2's lattice (a = 4.810, c = 6.607 Å), and is 7.6 Å thick, with its lowest 52% of atoms held and Si outermost. In rev-vdW-DF2 it had the lowest surface energy, by only 1 to 3%, of 24 endings of 6 low-index faces that aren't polar, each in its smallest cell, at chemical potentials midway between those of the film's equilibria with its two neighbouring solids.", "dft": "Plane-wave PAW DFT in our DFT code. Each adsorbed fragment and each step was calculated alone on a slab about 11 to 14 Å wide. Learned potentials proposed poses and paths, and rev-vdW-DF2 gave the structures and the adsorbates' harmonic vibrations. r²SCAN+rVV10, optB88-vdW and RPBE are single points on those. optB88-vdW is close kin to rev-vdW-DF2, so their agreement shows little. RPBE has no dispersion, and can leave a molecule unbound on those structures, which acts as a false barrier to its landing, so its kinetics means little for bulky precursors.", "network": "The steps were listed by rule: the loss of each ligand, the scissions of small fragments, chosen transfers of H and of ligands, and the ways to volatile products. A step outside that list may be faster. A metal complex or silane that any of our cycles doses is taken only in the pose in which it lands, even where a step makes it on the face. Some have a form that is lower by 0.2 to about 2 eV, so such a step can be far too slow.", "rates": "Harmonic transition-state theory, on the adsorbates' own modes less a saddle's lowest, with those under 50 cm⁻¹ raised to that, and ideal gases with their full entropy. There's no tunnelling, and equivalent paths count once. Diffusion and a molecule's landing in its adsorbed state are assumed to have no barrier. An atom joins or leaves a solid, with no barrier, as a bare adatom. On a flat face a lone one usually lies well above the solid, so the last ligand may leave more easily at a real step or island. A metal atom can also do so with one of the face's O, as at a kink, and in a further run with one halogen. Either can give etching, which may or may not be real. Where DFT's layers of a compound film's own elements, or of Al or Zn, gather into islands, atoms also pass straight between those and the solids, which can speed etching as well as growth, though a step's values are a lone adatom's. Other atoms first have to leave theirs.", "simulation": "Our own mean-field rate equations, with 15 sites a nm² and nothing fitted to measurements, ran from the clean face for up to 100 cycles. Residues can go on building up for thousands, so even a growth that isn't marked as still changing may later fall, or stop. By-products never return, one with a metal, Si or B but no C or H leaves no faster than its vapour pressure in that functional allows (where it isn't also a reactant, and the calculated solids and 100 Pa of O2 can make it up; RPBE's is often many powers of ten above the others', and can give false etching), and the face keeps its structure. In a cycle, residues stay on top and block the face, and a solid that their chemical potentials favour is only noted. The precursor was also run by itself, on the steps that all its cycles on this face share, and once more with its metal's carbides, nitrides, oxides and phosphides free to grow and one atomic layer of the film within reach. Any carbon of its own can also become graphite, with no barrier, in a third such run, and in no other. In those three its own O, and its N except on a nitride, are crowded as its other fragments are. No other solid has a surface of its own, so the model can miss the growth of an oxide that ends a real window. The cycles ended sooner only where they repeated exactly, or were very slow to integrate. Any others are marked as still changing if their deposit varied by over 5% plus 0.005 atoms a nm² in the last 30, unless they swing. A swing's mean can depend on the time steps. The metal and each calculated compound of the film's two elements can grow, with no barrier to nucleation or to mixing, though a bare metal atom reaches a compound only through its pure solid, and one atomic layer of the earlier film can react in each cycle, or in the whole of a reactant's run by itself. Many windows rest on that depth. Si or B that nothing takes up stays adsorbed, so its dose limits itself by assumption. Bare foreign adatoms that are under 1e-20 a site name no solid, unless the face also holds islands of them, or bare carbon chains.", "crowding": "A fragment's binding weakens as in DFT's layers of it, or of one with the same two or more atoms other than H, and steeply beyond the densest, which a small cell can make too sharp for a large ligand. Any other, and NH3, is raised by the layer's spreading pressure times its van der Waals footprint, and if it's volatile by at most its binding. Any attraction in DFT's layers is left out, unless single atoms gather into islands. A gas with a calculated vapour pressure counts as volatile above 1e-4 Pa, a sharp switch that can itself start or stop the growth. Only this cycle's own layers lend their curves, so another cycle on this face may crowd the same fragment differently. A molecule that may lie on top of the layer takes almost no room, so one that evaporates slowly can pile up past a layer. A metal complex's saddle is raised as its reactants are, and any other by the mean of its two sides. There are no hydrogen bonds between unlike species, so NH3 and H2O are hindered too much. In 5678 of our rev-vdW-DF2 calculations of a fragment or a saddle in a layer of another, made after this rule was chosen, the mean rise was 0.52 eV, and 0.80 eV by this rule, whose mean error was 0.50 eV (77% of the rises' mean size). 40% of those layers were of O, CO, Cl or F, and 75% on pure metals. A full layer can jam, since a step's products need their whole size in it, which can give a false lack of growth. Growth can be very sensitive to those sizes: making one residue 7% smaller cut one cycle's a hundredfold, and giving fragments that differ only in H their own sizes, in place of one, moved some onsets by over 200 K, in several functionals alike. The model also assumes that H crowds only H, that bare metal atoms crowd only each other, that a co-reactant's own O, N, halogen, Si, B, Al or Zn species crowd only each other (but for O beside a halide or oxide precursor), and that all the rest crowd each other. In DFT's layers those groups do crowd each other. The assumption stands in for a real layer's defects and for reactions on top of it, so the groups' amounts can add up to more than a real face holds. One further run has a single group."}, "checks_against_measurements": ["This model missed our pass mark against published processes (70% of each outcome right, and temperatures within 50 K, better than guessing their median and 75% in order). So did an earlier version, whose cases guided its changes. It ran at its own doses, on flat faces, and is fitted to no case, but wasn't built blind to any. Growth counted, self-limited or not, at any temperature that the paper tried, unless one foreign solid stayed favoured. The figures are rev-vdW-DF2's. Its new cases are too few for a pass. Of 6 processes that grew the metal, it grew it in 3, but all of those are just old cases with one more dose. In 6 that grew an oxide or a nitride, it grew no metal, but nothing else either. For 7 precursors, its temperatures of decomposition were a mean 219 K from the published ones (42% of the absolute temperature; +162 K with its sign), or 120 K (23%; +40 K) if their carbon can become graphite, against 85 K for guessing their median. Many of the published ones are only upper bounds, and one is disputed. On the old cases, which are no test of the changes, it grew the metal in 19 of the 24 that did (RPBE in 4, and rev-vdW-DF2 in 2 if every adsorbate crowds every other), and wrongly in 3 of the 11 that didn't. It was off by 78 K (16%; +58 K) in 18 lowest reported temperatures of growth, against 47 K for guessing, and by 267 K (50%; +255 K) in 8 of decomposition, or 126 K (24%; +37 K) with graphite, against 86 K. Temperatures outside 50 to 650 °C count as those ends, and without graphite 9 of the 15 precursors didn't decompose below 650 °C. Most of the processes that grew the metal burn the ligands of Ru, Rh or Ir, and none confirms the model's growth from a chloride, or of a silicide or an aluminide.", "Against the tabulated enthalpies of 26 whole reactions of 12 precursors (halides, carbonyls and RuO₄), for each molecule of precursor, the mean absolute error was 1.57 eV (47% of the mean size) in rev-vdW-DF2, 1.59 (47%) in r²SCAN+rVV10, 1.94 (57%) in optB88-vdW and 1.76 (52%) in RPBE. Every one was too far uphill in every method, so the methods' spread doesn't show this error. VASP repeated three of them in all but RPBE, and was a further 0.05 to 0.36 eV uphill (2% to 13% of the error). In rev-vdW-DF2, 93 differences between them of over 0.3 eV (5.1 on average) were 15% off, and 95% had the right sign. So rev-vdW-DF2 missed our pass mark (0.5 eV and 15%). For 3 that burn two precursors' ligands, the mean absolute error was 5.53 eV (8.9% of the mean size) in rev-vdW-DF2, 4.46 (7.1%) in r²SCAN+rVV10, 5.67 (9.1%) in optB88-vdW and 4.88 (7.8%) in RPBE. So rev-vdW-DF2 missed our pass mark (the same).", "Against 15 barriers of small molecules on Ru, Rh, Ir and NiAl, derived from measurements (three are those of functionals that match molecular beams, one of them RPBE), the mean absolute error was 0.41 eV (46% of the mean size) in rev-vdW-DF2, 0.50 (55%) in r²SCAN+rVV10, 0.35 (39%) in optB88-vdW and 0.16 (18%) in RPBE. On average rev-vdW-DF2 put the 7 from the gas 0.56 eV (77%) too low, the 5 splittings on the surface 0.29 eV (31%) too low and the 3 recombinations 0.28 eV (22%) too high. In rev-vdW-DF2, 29 differences between them of over 0.2 eV (0.87 on average) were 58% off, and 86% had the right sign. So rev-vdW-DF2 missed our pass mark (0.2 eV and 25%, with differences under 50% off and 85% right in sign). RPBE met it. Trends between faces are barely tested. No measured case had a halogen, a precursor or a large ligand, or was on Mo or a silicide.", "Against 9 binding energies of H, O and small molecules on Ru, Rh and Ir, derived from measurements, the mean absolute error was 0.33 eV (29% of the mean size) in rev-vdW-DF2, 0.49 (43%) in r²SCAN+rVV10, 0.33 (29%) in optB88-vdW and 0.29 (25%) in RPBE. In rev-vdW-DF2, all of them were too strong. RPBE's error is mostly that of NH₃ and two alkanes, which it binds too weakly or not at all. In rev-vdW-DF2, 7 differences between them of over 0.2 eV (0.61 on average) were 25% off, and 100% had the right sign. So rev-vdW-DF2 missed our pass mark (0.2 eV and 25%, with differences under 50% off and 85% right in sign). Trends between faces are barely tested. No measured case had a halogen, a precursor or a large ligand, or was on Mo or a compound."], "this_network": {"fragments": 26, "steps": {"with a saddle": 30, "with no saddle on their lowest proposed path": 2, "with an estimated top": 3}, "layers": 6}, "how_steps_are_given": "Each functional's list is the reaction energy and the barrier (electronic, in eV), and log10 of the rate constant per second at 200, 300 and 400 °C. All are for the bare face, and count from reactants that lie apart, so crowding changes them. A rate is the constant times each reactant's coverage, and a landing's is for one site at its dose's pressure. The bonds and the prefactor are rev-vdW-DF2's, and the prefactor goes with the electronic barrier at 300 °C. The lists of fastest steps rank only scissions, chosen transfers and desorption, and not additions or most other reverse steps, which may be faster.", "cycle": {"simulation": "rev-vdW-DF2's at 100 °C", "outcome": "self-limited growth", "its last cycle's balance for each Nb atom, to two figures, without traces but with side reactions, which an endless supply of gas can make huge": "1.4 NbI5(g) + 5.5 SiH4(g) → 0.97 NbSi2(s) + 0.42 NbI4(g) + 0.63 SiHI3(g) + 0.55 SiH2I2(g) + 2.4 SiH3I(g) + 6.6 H2(g)", "doubt": "For its gases to leave at 100 °C, the model's crowding has to weaken their binding: NbI4's by at least 2.6 eV. On a real face they may stay, or react in another way.", "route": "One closed route along that cycle's net flows, for one unit of NbSi2. Others run beside it, so its net reaction needn't be the balance.", "net": {"reaction": "NbI5(g) + 17/3 SiH4(g) → NbSi2(s) + 2/3 SiHI3(g) + 3 SiH3I(g) + 13/2 H2(g)", "electronic energy, and free energy at 200, 300 and 400 °C with each gas at 1 bar, in eV": {"rev-vdW-DF2": [-2.05, -4.1, -4.49, -4.89], "r²SCAN+rVV10": [-2.0, -4.06, -4.45, -4.85], "optB88-vdW": [-1.38, -3.44, -3.83, -4.23], "RPBE": [-1.58, -3.64, -4.02, -4.42]}, "agreement": "The functionals agree on the sign at 300 °C, where they differ by up to 0.66 eV, or 16% of its mean size.", "by_other_methods": {"about": "Enthalpy at 298 K, partly from measurement. The gases and the solid's free atoms are in each method, in Gaussians, with rev-vdW-DF2's vibrations. The atoms condense by their elements' measured enthalpies of sublimation (CRC Handbook, 2000), and a compound forms from its elements in rev-vdW-DF2. It has no spin–orbit coupling, whose lowering of a heavy atom would put deposition further downhill. No rate or simulation uses it. Against the tabulated enthalpies of 12 reductions of gaseous halides and oxides by H₂, the mean absolute error was 0.46 eV (20% of the mean size) in ωB97M-V, 0.55 (23%) in ωB97M(2) and 0.35 (15%) in CCSD(T). So ωB97M-V missed our pass mark (0.5 eV and 15%). On the 26 reactions by which the slabs' methods were checked, the mean absolute error was 0.72 eV (21% of the mean size) in ωB97M-V, 0.85 (25%) in ωB97M(2) and 0.32 (9.4%) in CCSD(T). On the 3 that burn ligands, the mean absolute error was 1.68 eV (2.7% of the mean size) in ωB97M-V, 1.68 (2.7%) in ωB97M(2) and 0.32 (2.1%) in CCSD(T) (on the 1 that gave a value). No scored case had Rh or Ir.", "enthalpy_at_25_°C_eV": {"CCSD(T)": -2.96, "ωB97M-V": -3.54, "ωB97M(2)": -2.63}}}, "doses": [{"dose": "NbI5", "sum": "NbI5(g) + 2/3 SiH* → NbI3* + 2/3 SiHI3(g)", "steps": [{"step": "NbI5(g) → NbI5*", "rev-vdW-DF2": [-3.54, 0.0, 3.5, 3.4, 3.4], "r²SCAN+rVV10": [-3.62, 0.0, 3.5, 3.4, 3.4], "optB88-vdW": [-3.32, 0.0, 3.5, 3.4, 3.4], "RPBE": [-1.53, 0.0, 3.5, 3.4, 3.4]}, {"step": "NbI5* → NbI4* + I*, with no saddle by assumption", "note": "Many starts of NbI5* fell apart as they relaxed on the learned potential PET-MAD, so the simulation lets it split and rejoin with no saddle, beside any path that has one. DFT didn't test that.", "reaction_energy_eV": {"rev-vdW-DF2": -1.44, "r²SCAN+rVV10": -1.86, "optB88-vdW": -1.37, "RPBE": -1.25}}, {"step": "NbI4* → NbI3* + I*", "rev-vdW-DF2": [-0.39, 0.19, 10.5, 10.8, 11.1], "r²SCAN+rVV10": [-0.34, 0.26, 9.7, 10.2, 10.6], "optB88-vdW": [-0.45, 0.19, 10.5, 10.9, 11.1], "RPBE": [-0.63, 0.19, 10.4, 10.8, 11.1], "bonds_at_the_saddle": "Nb–I 3.90 Å", "log10_prefactor": 12.5}, {"step": "SiHI3* → SiHI3(g)", "times": "2/3", "rev-vdW-DF2": [1.69, 1.69, -0.2, 2.7, 4.8], "r²SCAN+rVV10": [1.69, 1.69, -0.2, 2.7, 4.8], "optB88-vdW": [1.58, 1.58, 0.9, 3.6, 5.6], "RPBE": [0.04, 0.04, 13.0, 13.1, 13.1], "log10_prefactor": 17.6}, {"step": "SiI2* + I* → SiI3*", "times": "2/3", "rev-vdW-DF2": [0.62, 0.68, 5.3, 6.6, 7.5], "r²SCAN+rVV10": [0.92, 0.98, 2.1, 4.0, 5.3], "optB88-vdW": [0.49, 0.56, 6.6, 7.7, 8.4], "RPBE": [0.54, 0.63, 5.9, 7.1, 7.9], "bonds_at_the_saddle": "I–Si 3.25 Å", "log10_prefactor": 12.6}, {"step": "SiH2I* → SiHI* + H*", "times": "2/3", "note": "In DFT further bonds parted beyond its top.", "rev-vdW-DF2": [-0.18, 0.2, 11.2, 11.5, 11.7], "r²SCAN+rVV10": [-0.26, 0.17, 11.5, 11.7, 11.9], "optB88-vdW": [-0.18, 0.24, 10.8, 11.1, 11.4], "RPBE": [-0.22, 0.15, 11.7, 11.9, 12.1], "bonds_at_the_saddle": "Si–H 1.96 Å", "log10_prefactor": 13.3}, {"step": "SiHI* → SiI* + H*", "times": "2/3", "rev-vdW-DF2": [-0.45, 0.02, 13.0, 13.1, 13.1], "r²SCAN+rVV10": [-0.53, 0.03, 13.0, 13.1, 13.1], "optB88-vdW": [-0.45, 0.04, 13.0, 13.0, 13.1], "RPBE": [-0.45, 0.02, 13.0, 13.1, 13.1], "bonds_at_the_saddle": "Si–H 1.94 Å", "log10_prefactor": 13.3}, {"step": "SiI3* + H* → SiHI3*", "times": "2/3", "note": "Its top isn't a converged saddle, but is held where a learned potential's was.", "rev-vdW-DF2": [0.34, 0.67, 5.3, 6.6, 7.5], "r²SCAN+rVV10": [0.3, 0.67, 5.3, 6.6, 7.5], "optB88-vdW": [0.39, 0.67, 5.4, 6.7, 7.5], "RPBE": [0.64, 0.88, 3.1, 4.8, 6.0], "log10_prefactor": 12.5}, {"step": "SiI* + I* → SiI2*", "times": "2/3", "rev-vdW-DF2": [0.95, 1.02, 2.0, 3.9, 5.3], "r²SCAN+rVV10": [0.89, 1.15, 0.7, 2.8, 4.3], "optB88-vdW": [0.92, 0.96, 2.7, 4.5, 5.8], "RPBE": [0.94, 0.99, 2.4, 4.2, 5.5], "bonds_at_the_saddle": "I–Si 2.88 Å", "log10_prefactor": 12.9}, {"step": "SiH* + H* → SiH2*", "times": "2/3", "rev-vdW-DF2": [0.38, 0.41, 8.9, 9.7, 10.3], "r²SCAN+rVV10": [0.47, 0.48, 8.0, 8.9, 9.6], "optB88-vdW": [0.39, 0.43, 8.8, 9.6, 10.2], "RPBE": [0.31, 0.39, 9.3, 10.0, 10.4], "bonds_at_the_saddle": "Si–H 1.97 Å", "log10_prefactor": 13.3}, {"step": "SiH2* + I* → SiH2I*", "times": "2/3", "rev-vdW-DF2": [0.51, 0.51, 6.9, 7.8, 8.5], "r²SCAN+rVV10": [0.59, 0.59, 6.1, 7.2, 7.9], "optB88-vdW": [0.49, 0.49, 7.1, 8.0, 8.6], "RPBE": [0.51, 0.51, 6.8, 7.8, 8.4], "bonds_at_the_saddle": "Si–I 3.24 Å", "log10_prefactor": 12.3}]}, {"dose": "SiH4", "sum": "NbI3* + 17/3 SiH4(g) → NbSi2(s) + 3 SiH3I(g) + 13/2 H2(g) + 2/3 SiH*", "steps": [{"step": "NbI3* → NbI2* + I*", "rev-vdW-DF2": [-0.28, 0.22, 10.3, 10.7, 11.0], "r²SCAN+rVV10": [-0.14, 0.41, 8.3, 9.1, 9.6], "optB88-vdW": [-0.19, 0.25, 10.0, 10.5, 10.8], "RPBE": [0.03, 0.17, 10.8, 11.1, 11.3], "bonds_at_the_saddle": "Nb–I 3.44 Å", "log10_prefactor": 12.6}, {"step": "NbI2* → NbI* + I*", "rev-vdW-DF2": [0.16, 0.41, 8.4, 9.2, 9.7], "r²SCAN+rVV10": [0.03, 0.34, 9.2, 9.8, 10.2], "optB88-vdW": [0.14, 0.37, 8.8, 9.5, 10.0], "RPBE": [-0.37, 0.0, 13.0, 13.1, 13.1], "bonds_at_the_saddle": "Nb–I 3.42 Å", "log10_prefactor": 12.8}, {"step": "SiH4(g) → SiH4*", "times": "17/3", "rev-vdW-DF2": [-0.85, 0.0, 5.2, 5.1, 5.1], "r²SCAN+rVV10": [-0.91, 0.0, 5.2, 5.1, 5.1], "optB88-vdW": [-0.69, 0.0, 5.2, 5.1, 5.1], "RPBE": [-0.22, 0.0, 4.1, 3.8, 3.6]}, {"step": "NbI* → Nb* + I*", "rev-vdW-DF2": [0.63, 0.78, 4.1, 5.5, 6.5], "r²SCAN+rVV10": [0.43, 0.81, 3.8, 5.3, 6.3], "optB88-vdW": [0.68, 0.83, 3.6, 5.1, 6.2], "RPBE": [0.87, 0.96, 2.1, 3.9, 5.2], "bonds_at_the_saddle": "Nb–I 3.80 Å", "log10_prefactor": 12.4}, {"step": "SiH4* → SiH3* + H*", "times": "17/3", "rev-vdW-DF2": [-0.51, 0.03, 13.0, 13.1, 13.1], "r²SCAN+rVV10": [-0.61, 0.04, 13.0, 13.1, 13.1], "optB88-vdW": [-0.59, 0.05, 13.0, 13.0, 13.1], "RPBE": [-0.5, 0.04, 13.0, 13.1, 13.1], "bonds_at_the_saddle": "Si–H 1.98 Å", "log10_prefactor": 13.3}, {"step": "SiH3* → SiH2* + H*", "times": "17/3", "rev-vdW-DF2": [-0.4, 0.15, 12.4, 12.5, 12.6], "r²SCAN+rVV10": [-0.42, 0.2, 11.9, 12.1, 12.3], "optB88-vdW": [-0.23, 0.34, 10.4, 10.9, 11.2], "RPBE": [-0.38, 0.17, 12.2, 12.3, 12.5], "bonds_at_the_saddle": "Si–H 2.27 Å", "log10_prefactor": 13.9}, {"step": "SiH2* → SiH* + H*", "times": "8/3", "rev-vdW-DF2": [-0.38, 0.03, 13.0, 13.1, 13.1], "r²SCAN+rVV10": [-0.47, 0.01, 13.0, 13.1, 13.1], "optB88-vdW": [-0.39, 0.04, 13.0, 13.1, 13.1], "RPBE": [-0.31, 0.08, 12.7, 12.8, 12.8], "bonds_at_the_saddle": "Si–H 1.97 Å", "log10_prefactor": 13.3}, {"step": "SiH* → Si* + H*", "times": "2", "rev-vdW-DF2": [0.01, 0.75, 6.1, 7.4, 8.3], "r²SCAN+rVV10": [0.0, 0.91, 4.4, 6.0, 7.1], "optB88-vdW": [-0.05, 0.79, 5.7, 7.1, 8.1], "RPBE": [0.01, 0.77, 5.9, 7.2, 8.2], "bonds_at_the_saddle": "Si–H 1.95 Å", "log10_prefactor": 14.0}, {"step": "SiH2* + H* + I* → SiH3I*, with no saddle by assumption", "times": "3", "note": "Many starts of SiH3I* fell apart as they relaxed on the learned potential PET-MAD, so the simulation lets it split and rejoin with no saddle, beside any path that has one. DFT didn't test that.", "reaction_energy_eV": {"rev-vdW-DF2": 1.84, "r²SCAN+rVV10": 1.97, "optB88-vdW": 1.58, "RPBE": 1.59}}, {"step": "SiH3I* → SiH3I(g)", "times": "3", "rev-vdW-DF2": [0.51, 0.51, 10.7, 11.5, 12.0], "r²SCAN+rVV10": [0.53, 0.53, 10.6, 11.4, 11.9], "optB88-vdW": [0.53, 0.53, 10.6, 11.3, 11.9], "RPBE": [-0.2, 0.0, 13.0, 13.1, 13.1], "log10_prefactor": 16.0}, {"step": "2 H* → H2*", "times": "13/2", "note": "Its top is the highest of several saddles.", "rev-vdW-DF2": [0.68, 1.35, -0.7, 1.9, 3.7], "r²SCAN+rVV10": [0.78, 1.51, -2.5, 0.4, 2.5], "optB88-vdW": [0.68, 1.31, -0.3, 2.2, 4.0], "RPBE": [0.61, 1.27, 0.1, 2.6, 4.3], "bonds_at_the_saddle": "H–H 0.77 Å", "log10_prefactor": 13.7}, {"step": "H2* → H2(g)", "times": "13/2", "rev-vdW-DF2": [0.23, 0.23, 13.0, 13.1, 13.1], "r²SCAN+rVV10": [0.3, 0.3, 12.4, 12.8, 13.1], "optB88-vdW": [0.16, 0.16, 13.0, 13.1, 13.1], "RPBE": [0.02, 0.02, 13.0, 13.1, 13.1], "log10_prefactor": 15.1}, {"step": "Nb* → Nb(s)", "reaction_energy_eV": {"rev-vdW-DF2": -0.3, "r²SCAN+rVV10": 0.05, "optB88-vdW": -0.34, "RPBE": -0.16}}, {"step": "1/2 Nb(s) + Si* → 1/2 NbSi2(s)", "times": "2", "reaction_energy_eV": {"rev-vdW-DF2": -0.68, "r²SCAN+rVV10": -0.78, "optB88-vdW": -0.56, "RPBE": -0.66}}]}]}, "competing_reactions": {"fastest_steps_of_each_reactant_and_ligand": {"NbI5*": [{"step": "NbI5* → NbI4* + I*", "note": "In DFT further bonds parted beyond its top.", "rev-vdW-DF2": [-1.44, 0.07, 12.0, 12.1, 12.2], "r²SCAN+rVV10": [-1.86, 0.05, 12.1, 12.2, 12.3], "optB88-vdW": [-1.37, 0.08, 11.8, 12.0, 12.1], "RPBE": [-1.25, 0.29, 9.6, 10.2, 10.5], "bonds_at_the_saddle": "Nb–I 3.54 Å", "log10_prefactor": 12.7}, {"step": "NbI5* + Si* → NbI4* + SiI*", "note": "Its top isn't a converged saddle, but is held where a learned potential's was.", "rev-vdW-DF2": [-1.19, 0.6, 6.4, 7.5, 8.3], "r²SCAN+rVV10": [-1.6, 0.66, 5.7, 7.0, 7.8], "optB88-vdW": [-1.08, 0.6, 6.4, 7.5, 8.3], "RPBE": [-1.1, 0.83, 3.9, 5.5, 6.5], "log10_prefactor": 12.8}, {"step": "NbI5* + SiH3* → NbI4* + SiH3I*", "note": "Its top isn't a converged saddle, but is held where a learned potential's was.", "rev-vdW-DF2": [0.0, 0.83, 4.0, 5.5, 6.6], "r²SCAN+rVV10": [-0.31, 0.84, 3.9, 5.4, 6.5], "optB88-vdW": [-0.02, 0.94, 2.9, 4.6, 5.8], "RPBE": [-0.04, 1.16, 0.5, 2.6, 4.1], "log10_prefactor": 12.8}, {"step": "NbI5* → NbI5(g)", "rev-vdW-DF2": [3.54, 3.54, -18.7, -12.3, -7.9], "r²SCAN+rVV10": [3.62, 3.62, -19.5, -13.0, -8.4], "optB88-vdW": [3.32, 3.32, -16.3, -10.4, -6.2], "RPBE": [1.53, 1.53, 2.8, 5.4, 7.2], "log10_prefactor": 18.8}], "SiH4*": [{"step": "SiH4* → SiH3* + H*", "values": "as above"}, {"step": "SiH4* → SiH4(g)", "rev-vdW-DF2": [0.85, 0.85, 7.3, 8.8, 9.9], "r²SCAN+rVV10": [0.91, 0.91, 6.7, 8.3, 9.4], "optB88-vdW": [0.69, 0.69, 9.1, 10.3, 11.1], "RPBE": [0.22, 0.22, 13.0, 13.1, 13.1], "log10_prefactor": 16.3}, {"step": "SiH4* + I* → SiH3* + HI*", "rev-vdW-DF2": [1.25, -2.8, 0.1, 2.2], "r²SCAN+rVV10": [1.34, 1.81, -4.7, -1.5, 0.8], "optB88-vdW": [1.15, 1.61, -2.5, 0.3, 2.4], "RPBE": [1.13, 1.56, -2.0, 0.8, 2.7], "bonds_at_the_saddle": "Si–H 2.53 Å, H–I 1.90 Å", "log10_prefactor": 14.5}]}, "the_precursor_alone": {"about": "One dose and purge of the precursor on the clean face at 400 °C, in rev-vdW-DF2's simulation.", "gases_given_off_less_taken_up_per_nm2": {"NbI4(g)": 940, "NbI5(g)": -940, "I(g)": 870, "SiI4(g)": 10, "I2(g)": 0.17}, "left_on_each_nm2": {"I*": 5.4}, "doubt": "For its gases to leave at 400 °C, the model's crowding has to weaken their binding: NbI4's by at least 1.5 eV. On a real face they may stay, or react in another way.", "one_of_its_routes": "NbI5(g) → NbI4(g) + I(g)", "steps": [{"step": "NbI5(g) → NbI5*", "values": "as above"}, {"step": "NbI5* → NbI4* + I*, with no saddle by assumption", "values": "as above"}, {"step": "NbI4* → NbI4(g)", "rev-vdW-DF2": [4.17, 4.17, -25.0, -17.5, -12.2], "r²SCAN+rVV10": [4.41, 4.41, -27.6, -19.6, -14.0], "optB88-vdW": [3.91, 3.91, -22.3, -15.2, -10.3], "RPBE": [2.09, 2.09, -2.8, 0.8, 3.4], "log10_prefactor": 19.2}, {"step": "I* → I(g)", "rev-vdW-DF2": [2.82, 2.82, -15.5, -10.4, -6.7], "r²SCAN+rVV10": [2.89, 2.89, -16.3, -11.0, -7.3], "optB88-vdW": [2.77, 2.77, -15.0, -9.9, -6.4], "RPBE": [2.25, 2.25, -9.5, -5.4, -2.5], "log10_prefactor": 14.4}]}, "by_thermodynamics": {"about": "Each reactant's most favourable overall reaction by itself or with the film, whatever its rate, among the calculated solids and this network's gases, by rev-vdW-DF2's free energy at 300 °C.", "NbI5": {"reaction": "1.321 NbSi2(s) + NbI5(g) → 0.4643 Nb5Si3(s) + 5/4 SiI4(g)", "electronic energy, and free energy at 200, 300 and 400 °C with each gas at 1 bar, in eV": {"rev-vdW-DF2": [-0.12, -0.29, -0.32, -0.35], "r²SCAN+rVV10": [-0.27, -0.43, -0.46, -0.5], "optB88-vdW": [-0.13, -0.3, -0.33, -0.36], "RPBE": [-0.25, -0.42, -0.45, -0.48]}, "agreement": "The functionals agree on the sign at 300 °C, where they differ by up to 0.14 eV, or 36% of its mean size."}, "SiH4": {"reaction": "SiH4(g) → Si(s) + 2 H2(g)", "electronic energy, and free energy at 200, 300 and 400 °C with each gas at 1 bar, in eV": {"rev-vdW-DF2": [-0.24, -0.74, -0.84, -0.94], "r²SCAN+rVV10": [-0.18, -0.69, -0.78, -0.88], "optB88-vdW": [-0.2, -0.7, -0.8, -0.9], "RPBE": [0.0, -0.51, -0.6, -0.7]}, "agreement": "The functionals agree on the sign at 300 °C, where they differ by up to 0.24 eV, or 32% of its mean size."}}, "decomposition_in_the_gas": {"method": "Single points in Gaussian bases in our DFT code, on PBE0-D3(BJ) structures, for the single steps that a search with the learned potential OrbMol-v2 found likeliest. Saddles have transition-state theory's rates, and bonds that break without one a ceiling, from rejoining at every collision. The rates are for 10 Pa of the vapour in 100 Pa of N2, and are forward ones alone, so less is lost where the products rejoin. Surfaces, chains and routes of several steps aren't counted, and can be far faster. Against 5 measured rates of silanes' and aluminium alkyls' eliminations at high pressure, the rates were off by a mean factor of 18.1 in ωB97M-V, 19.8 in PBE0-D3(BJ) and 86.0 in r²SCAN-D4. As free-energy barriers, in ωB97M-V, 8 differences between them of over 0.2 eV (0.68 on average) were 29% off, and 100% had the right sign. So ωB97M-V missed our pass mark (tenfold, with differences under 50% off and 85% right in sign). No transition metal's rate was checked, nor the slowing at low pressure. These rates aren't in the simulation.", "NbI5": {"fastest_at_400_°C": "NbI5 → NbI4 + I", "doubts": ["Some of these results are doubtful; see the notes after them."], "log10 of a ceiling on the calculated channels' forward rate per second at 200, 300 and 400 °C": {"ωB97M-V": [3.8, 4.8, 5.5], "PBE0-D3(BJ)": [0.9, 2.7, 3.9], "r²SCAN-D4": [0.4, 2.3, 3.6], "ωB97M(2)": [0.5, 2.4, 3.6], "CCSD(T)": [1.1, 2.9, 4.0]}, "notes_on_the_results": {"doubts": ["ωB97M-V's energy of NbI5 → NbI4 + I is 37 kJ/mol below CCSD(T)'s 159 (both electronic), so the main value is unsure."]}}, "SiH4": {"fastest_at_400_°C": "SiH4 → SiH2 + H2", "doubts": ["This molecule is one of the check's. At 837 °C and high pressure, ωB97M-V's rate for single molecules is 7.4 times too slow."], "log10 of the calculated channels' forward rate per second at 200, 300 and 400 °C": {"ωB97M-V": [-13.9, -9.4, -6.3], "PBE0-D3(BJ)": [-14.8, -10.2, -6.9], "r²SCAN-D4": [-15.2, -10.5, -7.2], "ωB97M(2)": [-14.9, -10.2, -7.0], "CCSD(T)": [-14.4, -9.8, -6.7]}}}}, "simulated_growth": {"about": "Simulated every 25 °C. Growth is the metal's atoms a nm² in the last cycle, and counts from 0.15. It's unlimited, as in chemical vapour deposition, if it's over 30 or if a dose of the precursor by itself still deposits over a quarter as much after 200 to 1,900 s of it, on the shared steps, which lack any traps or routes that this cycle's add. That deposit may then still be changing, by tenfold or more. What one reactant deposits otherwise is named at about that share, and etching is a net loss of the metal. Such rates assume an endless supply of gas. Self-limited growth needn't be saturated, since the cycle may clear the residues that stop a reactant by itself. A window is where growth is self-limited, the metal's share of the deposit is within 9 at.% of the film's, the precursor doesn't go on depositing with its residues, and no foreign solid is named. One is named only if it's favoured at the end of every dose (in unlimited growth, of the precursor's), among the elements and the incomplete set of compounds, nearly all binary, that were calculated. The face also has to hold over one atom a nm² of each of its foreign elements, even if only in whole ligands, so a solid may be favoured within a window too. Of several, the one that gains most for each of its atoms is named, though another may be more stable. All four functionals put every checked deposition from a halide, a carbonyl or RuO4 too far uphill, by about half of its enthalpy's mean size, so a lack of growth, or etching, may be false even where they agree.", "doubt": "NbI4 leaves as fast as its vapour pressure in the model allows at 75 to 150 °C in rev-vdW-DF2; 75 to 125 °C in r²SCAN+rVV10; 125 to 200 °C in optB88-vdW. That rate is an upper bound, and the pressure can be several powers of ten off, so any etching, onset or end of growth there is unsure. In rev-vdW-DF2 NbI5's dose is over 10,000 times its vapour pressure at 50 to 75 °C, so it would probably just condense there. The model doesn't let it, so any growth there may be false. At 75 °C in r²SCAN+rVV10, where no growth is given, Nb starts to deposit within 200 more cycles, though perhaps not as the pure film. A functional was run so long at one temperature at most, so growth may start late at others too. In rev-vdW-DF2 at 150 to 400 °C a dose converts or removes nearly all of the main solid in the one layer within reach, so with a deeper reach it might go on. Near or below the simulated amounts of H*, I* and Si*, DFT's layers rebuild the face or react, so their saturation is unsure, and a real face may go on reacting. Whether rev-vdW-DF2 has a window rests on which adsorbates are assumed to crowd each other.", "rev-vdW-DF2": {"outcomes": {"50 °C": "self-limited growth, off the film's composition, with solid NbH2 (which is unstable to its elements at 300 °C, and so stands for an impure film) favoured", "75 to 125 °C": "self-limited growth", "150 to 650 °C": "etching; a dose converts or removes nearly all of the main solid within reach, so the amounts may depend on that assumed depth"}, "°C": [100, 150, 200, 250, 300, 350, 400], "Nb in a cycle": [2.2, -5.0, -5.0, -5.0, -5.0, -5.0, -5.0], "Si in a cycle": [4.4, -10, -10, -10, -10, -10, -10], "Nb from the precursor alone": ["etches all within reach", "etches all within reach", "etches all within reach", "etches all within reach", "etches all within reach", "etches all within reach", "etches all within reach"]}, "r²SCAN+rVV10": {"outcomes": {"50 to 75 °C": "no growth of NbSi2, with solid NbH2 (which is unstable to its elements at 300 °C, and so stands for an impure film) favoured", "100 °C": "self-limited growth, off the film's composition", "125 to 650 °C": "etching; a dose converts or removes nearly all of the main solid within reach, so the amounts may depend on that assumed depth"}, "°C": [100, 150, 200, 250, 300, 350, 400], "Nb in a cycle": [0.55, -0.93, -5.0, -5.0, -5.0, -5.0, -5.0], "Si in a cycle": [0.34, -1.9, -10, -10, -10, -10, -10], "Nb from the precursor alone": [0, "etches all within reach", "etches all within reach", "etches all within reach", "etches all within reach", "etches all within reach", "etches all within reach"], "still_changing_in_the_last_cycle": "75 °C", "earlier_cycles_that_did_grow_where_the_last_doesn't,_if_ten_or_more": {"75 °C": 95}, "at_75_°C_where_the_cycles_give_no_growth": {"left_on_each_nm2": {"H*": 12, "Nb*": 7.7, "NbI*": 4.2, "SiH*": 0.71}, "Nb in a cycle, as the mean of the last 20 of 200 more": 0.46, "most_limiting_step": "2 H* → H2*, in the dose and purge of SiH4. Its barrier on the bare face is 1.51 eV. Made ten times faster both ways, it raises the growth a few cycles later from 0.45 to 0.95, the most of 17 tried that pile up no residue. Over the last 20 of 200 more cycles the mean growth is 0.71 with that haste, and 0.46 without."}}, "optB88-vdW": {"outcomes": {"50 °C": "self-limited growth, off the film's composition, with solid NbH2 (which is unstable to its elements at 300 °C, and so stands for an impure film) favoured", "75 °C": "self-limited growth, off the film's composition", "175 °C": "self-limited growth; a dose converts or removes nearly all of the main solid within reach, so the amounts may depend on that assumed depth", "200 to 650 °C": "etching; a dose converts or removes nearly all of the main solid within reach, so the amounts may depend on that assumed depth"}, "°C": [100, 150, 200, 250, 300, 350, 400], "Nb in a cycle": [1.9, 4.3, -5.0, -5.0, -5.0, -5.0, -5.0], "Si in a cycle": [3.8, 8.7, -10, -10, -10, -10, -10], "Nb from the precursor alone": [0, "etches all within reach", "etches all within reach", "etches all within reach", "etches all within reach", "etches all within reach", "etches all within reach"]}, "RPBE": {"outcomes": {"50 °C": "etching", "75 to 650 °C": "etching; a dose converts or removes nearly all of the main solid within reach, so the amounts may depend on that assumed depth"}, "°C": [100, 150, 200, 250, 300, 350, 400], "Nb in a cycle": [-2.7, -5.0, -5.0, -5.0, -5.0, -5.0, -5.0], "Si in a cycle": [-5.5, -10, -10, -10, -10, -10, -10], "Nb from the precursor alone": ["etches all within reach", "etches all within reach", "etches all within reach", "etches all within reach", "etches all within reach", "etches all within reach", "etches all within reach"]}, "rev-vdW-DF2, if every adsorbate crowds every other": {"50 to 100 °C": "no growth of NbSi2", "125 °C": "no growth of NbSi2, with solid NbI4 favoured", "150 to 200 °C": "no growth of NbSi2", "225 to 250 °C": "no growth of NbSi2; a dose converts or removes nearly all of the main solid within reach, so the amounts may depend on that assumed depth", "275 to 450 °C": "etching; a dose converts or removes nearly all of the main solid within reach, so the amounts may depend on that assumed depth", "475 to 650 °C": "no growth of NbSi2"}, "rev-vdW-DF2, if a metal atom can join or leave the film with one halogen, as at a kink": {"50 °C": "self-limited growth, off the film's composition, with solid NbH2 (which is unstable to its elements at 300 °C, and so stands for an impure film) favoured", "75 °C": "self-limited growth, off the film's composition", "100 to 125 °C": "self-limited growth; a dose converts or removes nearly all of the main solid within reach, so the amounts may depend on that assumed depth", "150 to 650 °C": "etching; a dose converts or removes nearly all of the main solid within reach, so the amounts may depend on that assumed depth"}}, "one_simulated_cycle": {"about": "Cycle 6 of rev-vdW-DF2's simulation at 100 °C, on each nm². Only the largest amounts are given.", "doses": [{"dose": "NbI5", "gases_given_off_less_taken_up": {"NbI5(g)": -3.2, "SiHI3(g)": 1.4, "NbI4(g)": 0.95, "SiH2I2(g)": 0.57, "H2(g)": 0.46, "SiH4(g)": 0.04, "SiI4(g)": 0.026}, "left_after_its_purge": {"SiI*": 6.0, "H*": 3.9, "NbI3*": 2.4, "I*": 0.071}, "change_in_solids": {"NbSi2(s)": -3.5, "Nb5Si3(s)": 0.92, "Nb3Si2(s)": 0.056}}, {"dose": "SiH4", "gases_given_off_less_taken_up": {"H2(g)": 14, "SiH4(g)": -12, "SiH3I(g)": 5.3, "SiH2I2(g)": 0.65}, "left_after_its_purge": {"H*": 4.1, "SiH*": 3.5, "I*": 2.3, "NbI3*": 0.9, "NbI2*": 0.55, "SiI*": 0.5}, "change_in_solids": {"NbSi2(s)": 5.6, "Nb5Si3(s)": -0.91, "Nb3Si2(s)": -0.051}}]}, "simulated_window_up_to_400_°C": {"rev-vdW-DF2": "75 to 125 °C", "r²SCAN+rVV10": "none", "optB88-vdW": "100 to 175 °C", "RPBE": "none", "agreement": "The functionals disagree on whether there is one.", "rev-vdW-DF2, if every adsorbate crowds every other": "none", "rev-vdW-DF2, if a metal atom can join or leave the film with one halogen, as at a kink": "100 to 125 °C", "caveat": "Within rev-vdW-DF2's window, a long dose of the precursor by itself favours solid NbI4. It might go on decomposing on that solid, which the model can't show, so a real window may end far lower.", "self-limited growth, without the window's other conditions": {"rev-vdW-DF2": "50 to 125 °C", "r²SCAN+rVV10": "100 °C", "optB88-vdW": "50 to 175 °C", "RPBE": "none"}}}